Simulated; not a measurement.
{"formula": "C6H7N3OS", "space_group": "P-1", "property": "effective masses", "method": {"name": "r²SCAN+rVV10 without spin–orbit coupling or phonons, as the bare bands' conductivity masses, averaged over each edge's carriers at 300 K", "program": "The DFT code and BoltzTraP2 26.3.1", "known_error": "We have no test on crystals of molecules or on bands as narrow as its electrons', whose masses depend strongly on the functional, and whose real carriers often hop as small polarons."}, "notes": ["A carrier's mass is the harmonic mean over directions.", "The distance to the next band is the least at one k-point, among the states within 0.1 eV of the edge.", "Coordinates of k are in the reciprocal axes of the conventional cell.", "The remaining notes are on the crystal's structure and ground state.", "In a crystal of molecules, the gap in r²SCAN+rVV10 was typically 35 to 45% narrower than by G₀W₀ in our tests."], "caution": "Some of these results are doubtful; see the notes after them.", "structure": {"cell": {"a": 6.814, "b": 7.404, "c": 7.681, "alpha": 89.92, "beta": 65.12, "gamma": 73.35}, "sites": [["C", "2i", -0.0147, 0.1217, 0.2319], ["C", "2i", 0.0492, 0.551, 0.7508], ["C", "2i", 0.048, 0.2693, 0.1406], ["C", "2i", 0.201, 0.5187, 0.5556], ["C", "2i", 0.2535, 0.6761, 0.4598], ["C", "2i", 0.296, 0.3158, 0.4654], ["H", "2i", -0.0059, 0.5701, 0.1833], ["H", "2i", 0.0474, -0.0232, 0.1614], ["H", "2i", 0.1689, 0.2448, -0.0103], ["H", "2i", 0.2054, 0.9621, 0.5201], ["H", "2i", 0.4133, 0.9998, 0.7114], ["H", "2i", 0.4405, 0.0361, 0.1648], ["H", "2i", 0.4936, 0.3768, 0.2002], ["O", "2i", 0.2365, 0.1905, 0.5644], ["N", "2i", 0.1588, 0.8473, 0.5788], ["N", "2i", 0.4446, 0.9181, 0.8099], ["N", "2i", 0.4496, 0.2712, 0.2796], ["S", "2i", 0.4097, 0.679, 0.2212]], "relaxed_in": "r²SCAN+rVV10", "starting_structure": "a measured one from the Crystallography Open Database"}, "values": {"electron_mass_mₑ": 7.0, "electron_masses_by_direction_mₑ": {"at 15° from [1−1−1]": 3.9, "at 14° from [111]": 6.8, "at 6° from [01−1]": 36}, "electron_density_of_states_mass_mₑ": 10, "effective_density_of_conduction_states_at_300_K_per_cm3": 7.9e+20, "conduction_bottom_at": "near k = (0.37, −0.05, 0.27)", "distance_to_the_next_conduction_band_eV": 0.0, "hole_mass_mₑ": 2.6, "hole_masses_by_direction_mₑ": {"at 11° from b": 1.1, "at 15° from c": 6.3, "at 9° from the normal to the bc plane": 11}, "hole_density_of_states_mass_mₑ": 4.9, "effective_density_of_valence_states_at_300_K_per_cm3": 2.8e+20, "valence_top_at": "zone-boundary point k = (0.5, 0.5, 0.5)", "distance_to_the_next_valence_band_eV": 0.06}, "ground_state": {"method": "r²SCAN+rVV10", "program": "dft", "energy_above_hull_meV_per_atom": 210, "magnetic_order": "none"}, "notes_on_the_results": {"notes": ["HSE06 puts the valence top at zone-boundary point k = (0.5, 0, 0), so the holes' masses may differ from these.", "The remaining notes are on the crystal's structure and ground state.", "Its volume ends 5% smaller than in the measured structure from which it began. The calculation leaves out thermal and zero-point expansion."]}, "run_times": {"this_property": ["r²SCAN+rVV10 single point with band energies, 6 runs (36 atoms, 36 k-points): from 6 s (bands at 1 k-point) to 21 s (bands at 320 k-points) on 16 vCPUs (AMD EPYC), summing to 89 s.", "BoltzTraP2, band interpolation and Boltzmann transport (36 atoms, 6 bands, 631 irreducible k-points): 14 s on 4 vCPUs (AMD EPYC).", "Together these used 25 vCPU-minutes."]}}